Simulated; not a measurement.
{"formula": "SnO", "space_group": "P4/nmm", "property": "the cohesive energy, and the share of it that comes from correlation", "method": {"name": "AFQMC on cohesion, starting from the crystal as relaxed in r²SCAN", "program": "Our DFT code; VASP 6.6.1", "as_run": ["Our DFT code calculated the energy by auxiliary-field quantum Monte Carlo (AFQMC) for the structure that r²SCAN relaxed, in a supercell of 8 atoms at one k-point, with a basis made from PBEsol's orbitals. VASP carried it to the infinite crystal by the random-phase approximation (RPA) on Hartree–Fock orbitals."], "by_quantity": ["cohesive energy: AFQMC"], "in_general": "Auxiliary-field quantum Monte Carlo (AFQMC), without a constraint, in a supercell of up to 168 electrons, carried to the infinite crystal by Hartree–Fock and the random-phase approximation (RPA). It leaves out vibrations and spin–orbit coupling. Our DFT code does the random walk, with harder atomic datasets than a ground state's, at their own cutoff. VASP gives Hartree–Fock and the RPA. Our own scripts choose the supercells, extrapolate in the basis and the k-mesh, and add the parts.", "caveats": ["The error is judged from tests against measurements, the walk's noise and the supercell's shape."]}, "notes": ["Our DFT code calculated the energy by auxiliary-field quantum Monte Carlo (AFQMC) for the structure that r²SCAN relaxed, in a supercell of 8 atoms at one k-point, with a basis made from PBEsol's orbitals. VASP carried it to the infinite crystal by the random-phase approximation (RPA) on Hartree–Fock orbitals.", "All of these leave out spin–orbit coupling, which lowers a free atom of Sn. That would make a measured cohesive energy lower by up to 0.15 eV per atom, which the error doesn't include.", "The error is judged from tests against measurements, the walk's noise and the supercell's shape. Much of it cancels between two forms of one formula, whose corrections have differed by about 0.02 eV per atom in our runs. The walk had 260 orbitals, and was carried to a complete basis by walking with more for each electron in a cell of 4 atoms. The last part of that way is by a rule that we fitted on smaller crystals and free atoms. It adds 0.53 eV per atom to the crystal's energy, which the free atoms' calculated part largely cancels."], "caution": "Some of these results are doubtful; see the notes after them.", "structure": {"origin_choice": 2, "cell": {"a": 3.808, "c": 4.938}, "sites": [["Sn", "2c", 0.25, 0.25, 0.2323], ["O", "2a", 0.75, 0.25, 0]], "relaxed_in": "r²SCAN", "starting_structure": "a measured one from the Crystallography Open Database"}, "values": {"cohesive_energy_by_AFQMC_in_eV_per_atom": 4.51, "correction_by_AFQMC_to_the_cohesive_energy_in_eV_per_atom": 0.1, "share_of_the_cohesive_energy_that_comes_from_correlation_in_%": 50}, "notes_on_the_results": {"notes": ["Cohesive energy by AFQMC: 4.51 ± 0.12 eV per atom, from free atoms that are calculated in the same way, without zero-point motion.", "r²SCAN itself gives 4.41 eV per atom, so the correction by AFQMC is 0.10 ± 0.12.", "That correction is no more than its error, so it doesn't settle whether the two methods disagree.", "On the same structure, Hartree–Fock gives 2.23 eV per atom, and with the RPA's correlation on its orbitals it gives 3.95. The walk adds 0.56 to that, since the RPA overstates the free atoms' correlation more than the crystal's. So correlation gives 50 ± 1% of the cohesive energy.", "The d shell of Sn lies among the outer bands or close under them, so it was walked too, in the crystal and in the free atom."], "on_the_method": {"uncertainty_of_the_calculation": {"cohesive energy": "0.12 eV per atom"}}}, "run_times": {"this_calculation": ["Our DFT code, PBEsol ground state (4 atoms, 48 k-points): 2 s on 4 vCPUs (Intel Xeon).", "Our DFT code, free-projection AFQMC energy with its PBEsol orbitals, 2 runs (1 k-point): 8.4 min (4 atoms, 40 correlated electrons, 240 orbitals, statistical error of 1.8 meV per atom) and 11 min (8 atoms, 80 correlated electrons, 260 orbitals, statistical error of 1.6 meV per atom) on 32 vCPUs.", "Our DFT code, free-projection AFQMC energy with its PBEsol orbitals (4 atoms, 1 k-point, 40 correlated electrons, 130 orbitals, statistical error of 1.9 meV per atom): 2.4 min on 16 vCPUs (AMD EPYC)."]}}